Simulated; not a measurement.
{"formula": "Sr2AlUS6", "space_group": "P2_1/c", "property": "electric field gradients and quadrupole couplings", "method": {"name": "r²SCAN", "program": "dft", "known_error": "In our tests on 74 crystals, none a known magnet or with a U, 83 quadrupole couplings lay typically 10% from the measured ones, but small ones can be far off, and in four salts with nearly degenerate d orbitals Fe's Mössbauer splittings were mostly 1.6 to 3 times too large."}, "notes": ["The gradients are for atoms at rest. Vzz is the tensor's principal value of largest size. A coupling is the size of eQVzz/h, for the isotope's tabulated quadrupole moment Q (Stone, IAEA, INDC(NDS)-0833, 2021). A site's number counts its element's sites in the structure's order.", "Spin–orbit coupling is left out, which can move the gradients at and beside U. In our tests it moved some heavy elements' by next to nothing, and Bi's in Bi₂Se₃ by over half.", "The gradients are those of the magnetic state, whose order, uneven filling of the orbitals or slight distortion can give a site a gradient or an asymmetry that the structure's symmetry forbids. Where it makes a site's atoms differ, the largest is given. An NQR line leaves out the hyperfine field of that order, which would split it.", "The remaining notes are on the crystal's structure and ground state.", "A partly filled 5f shell has several states in r²SCAN, and a calculation can end in one that is up to 0.1 eV per atom above the lowest, with another gap and another ranking of the magnetic orders.", "The ground state's moments on uranium are the spins alone, without the orbital moments that spin–orbit coupling brings. The real moments on uranium, and their order, may be quite different, or they may vanish.", "r²SCAN puts the filled 5f levels of uranium too high and the empty ones too low, so the real gap may be much wider than r²SCAN's.", "With spin–orbit coupling a gap in r²SCAN is usually too narrow, so it needn't be nearer the real one than the gap without.", "r²SCAN can choose the wrong magnetic order, or give one to a crystal that really has none."], "caution": "Some of these results are doubtful; see the notes after them.", "values": {"sites": {"Sr": {"Vzz_1e21_V_per_m2": -2.62, "asymmetry": 0.29, "isotope": "87Sr", "quadrupole_coupling_size_MHz": 19.3, "highest_NQR_line_MHz": 3.2}, "Al": {"Vzz_1e21_V_per_m2": 0.47, "asymmetry": 0.46, "Vzz_axis": "towards a neighbouring S", "isotope": "27Al", "quadrupole_coupling_size_MHz": 1.66, "highest_NQR_line_MHz": 0.479}, "U": {"Vzz_1e21_V_per_m2": null}, "S1": {"Vzz_1e21_V_per_m2": 3.52, "asymmetry": 0.56, "isotope": "33S", "quadrupole_coupling_size_MHz": 5.9, "highest_NQR_line_MHz": 3.1}, "S2": {"Vzz_1e21_V_per_m2": 3.75, "asymmetry": 0.58, "isotope": "33S", "quadrupole_coupling_size_MHz": 6.29, "highest_NQR_line_MHz": 3.32}, "S3": {"Vzz_1e21_V_per_m2": 3.86, "asymmetry": 0.16, "isotope": "33S", "quadrupole_coupling_size_MHz": 6.47, "highest_NQR_line_MHz": 3.25}}}, "structure": {"cell": {"a": 6.769, "b": 7.055, "c": 11.795, "beta": 124.49}, "sites": [["Sr", "4e", 0.2263, 0.0699, 0.7469], ["Al", "2a", 0, 0, 0], ["U", "2d", 0.5, 0, 0.5], ["S", "4e", 0.1463, 0.21, 0.4555], ["S", "4e", 0.2483, 0.6928, 0.4562], ["S", "4e", 0.3267, 0.0154, 0.2399]], "relaxed_in": "r²SCAN", "starting_structure": "a calculated one from the Alexandria database"}, "ground_state": {"method": "r²SCAN", "program": "dft", "energy_above_hull_meV_per_atom": 46, "magnetic_order": "antiferromagnetic"}, "notes_on_the_results": {"notes": ["In 10²¹ V/m², Vzz comes out as −6.49 (asymmetry 0.81) at U. That isn't given as a value, since the f shell may be partly filled, and this calculation can't be relied on for which of its orbitals are filled.", "By Löwdin's projections, Al's p orbital along the axis of Vzz holds 0.56 electrons, and the two across it 0.57 each on average. These counts move charge from anions to cations, so they compare only between sites with like neighbours, and to about 0.03 electron. In our tests an imbalance of under 0.2 electron followed the gradient poorly.", "Where the asymmetry is near 1, Vzz's sign and axis say little."]}, "run_times": {"this_property": ["r²SCAN single point with electric field gradients (20 atoms, 90 k-points, spin-polarised): 81 s on 16 vCPUs (Intel Xeon).", "r²SCAN single point (20 atoms, 90 k-points, spin-polarised): 90 s on 16 vCPUs (Intel Xeon).", "Together these used 46 vCPU-minutes."]}}